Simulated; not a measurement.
{"formula": "C6H2Br2ClF", "space_group": "P2_1/c", "property": "effective masses", "method": {"name": "r²SCAN+rVV10 without spin–orbit coupling or phonons, as the bare bands' conductivity masses, averaged over each edge's carriers at 300 K", "program": "The DFT code and BoltzTraP2 26.3.1"}, "notes": ["A carrier's mass is the harmonic mean over directions.", "The distance to the next band is the least at one k-point, among the states within 0.1 eV of the edge.", "Spin–orbit coupling splits a degenerate valence top, and can make the holes' density-of-states mass lighter.", "Values are capped at 50 mₑ. A heavier mass is only rough, and the interpolation's noise can make it far too light.", "Coordinates of k are in the reciprocal axes of the conventional cell.", "The remaining notes are on the crystal's structure and ground state.", "In a crystal of molecules, the gap in r²SCAN+rVV10 was typically 35 to 45% narrower than by G₀W₀ in our tests."], "values": {"electron_mass_mₑ": 3.9, "electron_masses_by_direction_mₑ": {"along b": 3.1, "at 7° from a": 4.0, "at 7° from the normal to the ab plane": 5.4}, "electron_density_of_states_mass_mₑ": 4.9, "effective_density_of_conduction_states_at_300_K_per_cm3": 2.7e+20, "conduction_bottom_at": "zone-boundary point k = (0.5, 0.5, 0)", "distance_to_the_next_conduction_band_eV": 0.0, "hole_mass_mₑ": 4.9, "hole_masses_by_direction_mₑ": {"along a": 1.8, "normal to the ab plane": 18, "along b": "over 50"}, "hole_density_of_states_mass_mₑ": 8.5, "effective_density_of_valence_states_at_300_K_per_cm3": 6.2e+20, "valence_top_at": "zone-boundary point k = (0, 0.5, 0)", "distance_to_the_next_valence_band_eV": 0.0}, "structure": {"cell": {"a": 3.827, "b": 13.329, "c": 14.256, "beta": 93.18}, "sites": [["C", "4e", 0.0683, 0.2149, 0.1629], ["C", "4e", 0.094, 0.2109, 0.5954], ["C", "4e", 0.1869, 0.2303, 0.2564], ["C", "4e", 0.2455, 0.1206, 0.6229], ["C", "4e", 0.3381, 0.1769, 0.7803], ["C", "4e", 0.3703, 0.1018, 0.714], ["H", "4e", 0.0021, 0.2228, 0.5231], ["H", "4e", 0.4899, 0.0304, 0.7323], ["Br", "4e", 0.125, 0.5902, 0.3753], ["Br", "4e", 0.4911, 0.6497, 0.5955], ["Cl", "4e", 0.1475, 0.1382, 0.3395], ["F", "4e", 0.2754, 0.0486, 0.5583]], "relaxed_in": "r²SCAN+rVV10", "starting_structure": "a measured one from the Crystallography Open Database"}, "ground_state": {"method": "r²SCAN+rVV10", "program": "dft", "energy_above_hull_meV_per_atom": 244, "magnetic_order": "none"}, "notes_on_the_results": {"notes": ["Two bands meet at the conduction bottom, to within 5 meV.", "Holes, whose edge lies at the zone-boundary point k = (0, 0.5, 0): 1.83 mₑ along a, 17.7 normal to the ab plane and 70 along b, with a harmonic mean of 4.85. Their density-of-states mass, with all bands and valleys, is 8.49 mₑ. Two bands meet at the edge, to within 5 meV."], "on_the_method": {"known_error": "We have no test on crystals of molecules or on bands as narrow as its electrons' and holes', whose masses depend strongly on the functional, and whose real carriers often hop as small polarons."}}, "run_times": {"this_property": ["r²SCAN+rVV10 single point with band energies, 6 runs (48 atoms, 12 k-points): from 11 s (bands at 2 k-points) to 95 s (bands at 320 k-points) on 16 vCPUs (Intel Xeon), summing to 6.2 min.", "BoltzTraP2, band interpolation and Boltzmann transport (48 atoms, 16 bands, 369 irreducible k-points): 5 s on 4 vCPUs (Intel Xeon).", "Together these used 99 vCPU-minutes."]}}